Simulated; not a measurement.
{"formula": "RuPt5", "space_group": "C2/m", "property": "electric field gradients and quadrupole couplings", "method": {"name": "r²SCAN", "program": "dft", "known_error": "These runs use the DFT code's usual PAW data, as the ground state did."}, "notes": ["The gradients are for atoms at rest. Vzz is the tensor's principal value of largest size. A coupling is the size of eQVzz/h, for the isotope's tabulated quadrupole moment Q (Stone, IAEA, INDC(NDS)-0833, 2021). A site's number counts its element's sites in the structure's order.", "Spin–orbit coupling is left out, which can move the gradients at and beside Pt. In our tests it moved some heavy elements' by next to nothing, and Bi's in Bi₂Se₃ by over half.", "The gradients are those of the magnetic state, whose order, uneven filling of the orbitals or slight distortion can give a site a gradient or an asymmetry that the structure's symmetry forbids. Where it makes a site's atoms differ, the largest is given. An NQR line leaves out the hyperfine field of that order, which would split it.", "The remaining notes are on the crystal's structure and ground state.", "A non-collinear magnetic order, of which none was calculated, may be lower.", "The magnetic orders were compared without spin–orbit coupling, which is strong on Ru, and can change which is lowest.", "r²SCAN can give a metal moments that are too large, or that the real one lacks, and can choose the wrong order."], "caution": "Some of these results are doubtful; see the notes after them.", "values": {"sites": {"Ru": {"Vzz_1e21_V_per_m2": 1.1, "asymmetry": 0.48, "isotope": "101Ru", "quadrupole_coupling_size_MHz": 12.2, "highest_NQR_line_MHz": 3.52}, "Pt1": {"Vzz_1e21_V_per_m2": 5.73, "asymmetry": 0.37, "Vzz_axis": "towards a neighbouring Ru"}, "Pt2": {"Vzz_1e21_V_per_m2": -3.08, "asymmetry": 0.89, "Vzz_axis": "at 42° to its shortest bond (to Pt)"}, "Pt3": {"Vzz_1e21_V_per_m2": 3.79, "asymmetry": 0.2, "Vzz_axis": "at 47° to its shortest bond (to Pt)"}}}, "structure": {"cell": {"a": 12.11, "b": 2.764, "c": 5.54, "beta": 103.08}, "sites": [["Ru", "2a", 0, 0, 0], ["Pt", "2c", 0, 0, 0.5], ["Pt", "4i", 0.3355, 0, 0.6719], ["Pt", "4i", 0.3368, 0, 0.1648]], "relaxed_in": "r²SCAN", "starting_structure": "a calculated one from the Alexandria database"}, "ground_state": {"method": "r²SCAN", "program": "dft", "energy_above_hull_meV_per_atom": 28, "magnetic_order": "antiferromagnetic"}, "notes_on_the_results": {"notes": ["At Pt1, a coarser mesh of k-points changes the gradient by 5%.", "At Pt2, a coarser mesh of k-points changes the gradient by 9%.", "By Löwdin's projections in the DFT code, Pt1's d orbitals hold 8.93 electrons, and dxy + dx²−y² − (dxz + dyz)/2 − dz² is +0.07, with z along the axis of Vzz; Pt2's d orbitals hold 8.93 electrons, and dxy + dx²−y² − (dxz + dyz)/2 − dz² is −0.04, with z along the axis of Vzz; Pt3's d orbitals hold 8.90 electrons, and dxy + dx²−y² − (dxz + dyz)/2 − dz² is +0.05, with z along the axis of Vzz. These counts move charge from anions to cations, so they compare only between sites with like neighbours, and to about 0.03 electron. A positive imbalance makes Vzz more positive, but uneven p orbitals, which aren't counted, often outweigh it.", "The gradient at Pt1, Pt2 and Pt3 is what is left of large parts that cancel.", "At Ru, a coarser mesh of k-points may change the gradient by up to a quarter, or by 0.04 × 10²¹ V/m² where it is small.", "We haven't compared a gradient at Pt1, Pt2 and Pt3 with measurement, so the known error doesn't cover it.", "Where the asymmetry is near 1, Vzz's sign and axis say little.", "The remaining notes are on the crystal's structure and ground state.", "Another structure of this formula, one from Alexandria in space group P4/mmm, lies 21 meV per atom below the crystal."]}, "run_times": {"this_property": ["r²SCAN single point with electric field gradients (12 atoms, 1,152 k-points, spin-polarised): 3.6 min on 16 vCPUs (Intel Xeon).", "r²SCAN single point with electric field gradients on a coarser k-mesh as a check (12 atoms, 540 k-points, spin-polarised): 81 s on 16 vCPUs (Intel Xeon).", "r²SCAN single point (12 atoms, 640 k-points, spin-polarised): 86 s on 16 vCPUs (AMD EPYC).", "Together these used 1.7 vCPU-hours."]}}